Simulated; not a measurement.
{"formula": "La2Au5Sn3", "space_group": "C2/c", "property": "Mössbauer parameters", "of": {"nucleus": "119Sn"}, "method": {"name": "r²SCAN", "program": "dft", "known_error": "In our tests its isomer shifts missed 27 measured ones by 0.12 mm/s on average, and its splittings were typically a quarter off, and too large for tin(II)."}, "notes": ["The parameters are for atoms at rest. Velocities are for the γ ray of 23.87 keV. The splitting has the sign of eQVzz, for the excited level's tabulated quadrupole moment Q of −132 mb (Stone, IAEA, INDC(NDS)-0833, 2021). A site's number counts its element's sites in the structure's order.", "The isomer shift is against CaSnO₃ or SnO₂, from the density at the nucleus by a straight line that is fitted to the measured shifts of 27 sites. How well it ranks similar crystals hasn't been tested.", "Spin–orbit coupling is left out, which can move the gradients at and beside Au and Sn. In our tests it moved some heavy elements' by next to nothing, and Bi's in Bi₂Se₃ by over half.", "Where the asymmetry is near 1, the signs and Vzz's axis say little."], "structure": {"cell": {"a": 12.912, "b": 12.943, "c": 6.612, "beta": 120.2}, "sites": [["La", "8f", 0.2368, 0.1286, 0.2458], ["Au", "4e", 0, 0.0133, 0.25], ["Au", "4e", 0, 0.2469, 0.25], ["Au", "4e", 0, 0.7267, 0.25], ["Au", "8f", 0.1441, 0.3832, 0.1732], ["Sn", "4e", 0, 0.5099, 0.25], ["Sn", "8f", 0.1231, 0.131, 0.649]], "relaxed_in": "r²SCAN", "starting_structure": "a calculated one from the Alexandria database"}, "values": {"sites": {"Sn1": {"isomer_shift_mm_per_s": 1.9, "quadrupole_splitting_mm_per_s": 0.98, "Vzz_1e21_V_per_m2": 10.3, "asymmetry": 0.98}, "Sn2": {"isomer_shift_mm_per_s": 1.72, "quadrupole_splitting_mm_per_s": -0.24, "Vzz_1e21_V_per_m2": 2.86, "asymmetry": 0.42, "Vzz_axis": "at 15° to its shortest bond (to Au)"}}, "mean_isomer_shift_mm_per_s": 1.78}, "ground_state": {"method": "r²SCAN", "program": "dft", "energy_above_hull_meV_per_atom": 20, "magnetic_order": "none"}, "notes_on_the_results": {"notes": ["At Sn1 the asymmetry is so near 1 that the quadrupole splitting and Vzz have no sign.", "By Löwdin's projections, Sn1's valence shell holds 1.54 s and 3.01 p electrons, of which the p orbital along the axis of Vzz holds 0.86 electrons, and the two across it 1.07 each on average; Sn2's valence shell holds 1.48 s and 3.16 p electrons, of which the p orbital along the axis of Vzz holds 1.01 electrons, and the two across it 1.07 each on average. These counts move charge from anions to cations, so they compare only between sites with like neighbours, and to about 0.03 electron. In our tests such counts followed large changes of a gradient, but not always those of about 10%. In a few test crystals an s electron was worth about +3.6 mm/s of shift, and a p electron −0.4."]}, "run_times": {"this_property": ["r²SCAN single point with electric field gradients, 2 runs (20 atoms): 59 s (245 k-points) and 1.7 min (486 k-points) on 16 vCPUs (Intel Xeon).", "r²SCAN single point (20 atoms, 245 k-points): 1.8 min on 16 vCPUs (Intel Xeon).", "Together these used 71 vCPU-minutes."]}}